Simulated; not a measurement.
{"series": "Wurtzites with 4 Cd on cation sites, in a cell of 48 formula units, stress-free", "what_changes": "the host", "about": "These values are gathered from the members' own records, and the series may have further members that aren't given here. A pair of members is compared in the methods that have both. The methods disagree on it if two put it in opposite orders, each by more than any stated margin, and it's otherwise too close to tell if one is within that margin. Signs are counted likewise. A percentage is null where the mean size is within the margin. Agreement between methods doesn't show that they're right.", "quantities": [{"quantity": "the wurtzite phase's gap, in eV", "methods_and_checks": ["DFT, from structures that the learned potential PET-MAD proposed. Each semilocal functional has its own relaxations, and any other method is a single point on those of r²SCAN+rVV10. The gap counts a defect's level. The nearest checks against measurements follow. The HSE06 gap, against AlScN, AlBN, AlYN and ZnMgO films: 12% off on 13 values (mark 10%); the changes are 39% off; 7 of 8 go the right way. This missed our marks."], "members": [{"member": "ZnO", "r²SCAN+rVV10": 1.04, "r²SCAN": 1.09, "PBEsol": 0.56, "LDA": 0.64, "HSE06": 2.35}, {"member": "ZnS", "r²SCAN+rVV10": 2.62, "r²SCAN": 2.63, "PBEsol": 2.02, "LDA": 2.04, "HSE06": 3.33}], "agreement": {"margin": 0.03, "all methods": {"on_each_member's_sign": {"agree": 2, "disagree": 0}, "on_each_pair's_order": {"agree": 1, "disagree": 0}}, "r²SCAN against r²SCAN+rVV10": {"on_each_member's_sign": {"agree": 2, "disagree": 0}, "on_each_pair's_order": {"agree": 1, "disagree": 0}, "mean_difference": 0.03, "mean_absolute_difference_as_percent_of_the_mean_size": 1.6, "mean_absolute_difference_in_changes_between_members_as_percent_of_their_mean_size": 2.5}, "PBEsol against r²SCAN+rVV10": {"on_each_member's_sign": {"agree": 2, "disagree": 0}, "on_each_pair's_order": {"agree": 1, "disagree": 0}, "mean_difference": -0.54, "mean_absolute_difference_as_percent_of_the_mean_size": 29.5, "mean_absolute_difference_in_changes_between_members_as_percent_of_their_mean_size": 7.6}, "LDA against r²SCAN+rVV10": {"on_each_member's_sign": {"agree": 2, "disagree": 0}, "on_each_pair's_order": {"agree": 1, "disagree": 0}, "mean_difference": -0.49, "mean_absolute_difference_as_percent_of_the_mean_size": 26.8, "mean_absolute_difference_in_changes_between_members_as_percent_of_their_mean_size": 11.4}, "HSE06 against r²SCAN+rVV10": {"on_each_member's_sign": {"agree": 2, "disagree": 0}, "on_each_pair's_order": {"agree": 1, "disagree": 0}, "mean_difference": 1.01, "mean_absolute_difference_as_percent_of_the_mean_size": 55.2, "mean_absolute_difference_in_changes_between_members_as_percent_of_their_mean_size": 38.0}}}, {"quantity": "the barrier to uniform reversal by the layered hexagonal structure, in meV per formula unit", "methods_and_checks": ["DFT, from structures that the learned potential PET-MAD proposed. Each semilocal functional has its own relaxations, and any other method is a single point on those of r²SCAN+rVV10. A barrier is its top over the starting state, so it leaves out the larger climb from any lower structure on the way. Barriers have no measured values. The nearest checks against measurements follow, for r²SCAN+rVV10. The steepest slope of a uniform reversal's energy against its polarisation, in stress-free cells, against alloy films' coercive fields: 4.0 times as large on 9 values (mark 50%). This missed our marks. In clamped AlScN it's 6 times. Films switch by nuclei and moving walls. That slope's relative changes, against those of coercive fields: the changes are 39% off; 12 of 14 go the right way. This met our marks."], "members": [{"member": "ZnO", "r²SCAN+rVV10": 103.7, "r²SCAN": 114.9, "PBEsol": 117.4, "LDA": 119.8, "HSE06": 128.4}, {"member": "ZnS", "r²SCAN+rVV10": 333.6, "r²SCAN": 332.5, "PBEsol": 327.2, "LDA": 346.6, "HSE06": 323.2}], "agreement": {"margin": 2.0, "all methods": {"on_each_member's_sign": {"agree": 2, "disagree": 0}, "on_each_pair's_order": {"agree": 1, "disagree": 0}}, "r²SCAN against r²SCAN+rVV10": {"on_each_member's_sign": {"agree": 2, "disagree": 0}, "on_each_pair's_order": {"agree": 1, "disagree": 0}, "mean_difference": 5.05, "mean_absolute_difference_as_percent_of_the_mean_size": 2.8, "mean_absolute_difference_in_changes_between_members_as_percent_of_their_mean_size": 5.4}, "PBEsol against r²SCAN+rVV10": {"on_each_member's_sign": {"agree": 2, "disagree": 0}, "on_each_pair's_order": {"agree": 1, "disagree": 0}, "mean_difference": 3.65, "mean_absolute_difference_as_percent_of_the_mean_size": 4.6, "mean_absolute_difference_in_changes_between_members_as_percent_of_their_mean_size": 8.7}, "LDA against r²SCAN+rVV10": {"on_each_member's_sign": {"agree": 2, "disagree": 0}, "on_each_pair's_order": {"agree": 1, "disagree": 0}, "mean_difference": 14.5, "mean_absolute_difference_as_percent_of_the_mean_size": 6.7, "mean_absolute_difference_in_changes_between_members_as_percent_of_their_mean_size": 1.3}, "HSE06 against r²SCAN+rVV10": {"on_each_member's_sign": {"agree": 2, "disagree": 0}, "on_each_pair's_order": {"agree": 1, "disagree": 0}, "mean_difference": 7.15, "mean_absolute_difference_as_percent_of_the_mean_size": 8.0, "mean_absolute_difference_in_changes_between_members_as_percent_of_their_mean_size": 15.3}}}, {"quantity": "the barrier on the lowest free path found, in meV per formula unit", "methods_and_checks": ["DFT, from structures that the learned potential PET-MAD proposed. Each semilocal functional has its own relaxations, and any other method is a single point on those of r²SCAN+rVV10. A barrier is its top over the starting state, so it leaves out the larger climb from any lower structure on the way. On a free path the rows of atoms needn't reverse in step, so its barrier depends on the cell's size. The main method is r²SCAN+rVV10. The other methods have only the saddle that is highest in the main one. Barriers have no measured values. The nearest checks against measurements follow, for r²SCAN+rVV10. The steepest slope of a uniform reversal's energy against its polarisation, in stress-free cells, against alloy films' coercive fields: 4.0 times as large on 9 values (mark 50%). This missed our marks. In clamped AlScN it's 6 times. Films switch by nuclei and moving walls. That slope's relative changes, against those of coercive fields: the changes are 39% off; 12 of 14 go the right way. This met our marks."], "members": [{"member": "ZnO", "r²SCAN+rVV10": 62.6, "r²SCAN": 57.2, "PBEsol": 55.2, "LDA": 62.7, "HSE06": 50.7}, {"member": "ZnS", "r²SCAN+rVV10": 84.0, "r²SCAN": 77.0, "PBEsol": 76.9, "LDA": 86.0, "HSE06": 70.1}], "agreement": {"margin": 2.0, "all methods": {"on_each_member's_sign": {"agree": 2, "disagree": 0}, "on_each_pair's_order": {"agree": 1, "disagree": 0}}, "r²SCAN against r²SCAN+rVV10": {"on_each_member's_sign": {"agree": 2, "disagree": 0}, "on_each_pair's_order": {"agree": 1, "disagree": 0}, "mean_difference": -6.2, "mean_absolute_difference_as_percent_of_the_mean_size": 8.5, "mean_absolute_difference_in_changes_between_members_as_percent_of_their_mean_size": 7.5}, "PBEsol against r²SCAN+rVV10": {"on_each_member's_sign": {"agree": 2, "disagree": 0}, "on_each_pair's_order": {"agree": 1, "disagree": 0}, "mean_difference": -7.25, "mean_absolute_difference_as_percent_of_the_mean_size": 9.9, "mean_absolute_difference_in_changes_between_members_as_percent_of_their_mean_size": 1.4}, "LDA against r²SCAN+rVV10": {"on_each_member's_sign": {"agree": 2, "disagree": 0}, "on_each_pair's_order": {"agree": 1, "disagree": 0}, "mean_difference": 1.05, "mean_absolute_difference_as_percent_of_the_mean_size": 1.4, "mean_absolute_difference_in_changes_between_members_as_percent_of_their_mean_size": 8.9}, "HSE06 against r²SCAN+rVV10": {"on_each_member's_sign": {"agree": 2, "disagree": 0}, "on_each_pair's_order": {"agree": 1, "disagree": 0}, "mean_difference": -12.9, "mean_absolute_difference_as_percent_of_the_mean_size": 17.6, "mean_absolute_difference_in_changes_between_members_as_percent_of_their_mean_size": 9.3}}}, {"quantity": "the polarisation that reverses by the layered hexagonal structure, in μC/cm²", "methods_and_checks": ["DFT, from structures that the learned potential PET-MAD proposed. Each semilocal functional has its own relaxations, and any other method is a single point on those of r²SCAN+rVV10. The nearest checks against measurements follow, for r²SCAN+rVV10. The polarisation, against the remanent one of AlScN, AlBN, AlYN, AlGdN, GaScN and ZnMgO films: 7% off on 15 values (mark 10%); the changes are 37% off; 6 of 6 go the right way. This met our marks."], "members": [{"member": "ZnO", "r²SCAN+rVV10": 83.3, "r²SCAN": 82.7, "PBEsol": 83.6, "LDA": 86.2}, {"member": "ZnS", "r²SCAN+rVV10": 63.1, "r²SCAN": 62.5, "PBEsol": 63.4, "LDA": 65.0}], "agreement": {"margin": 0.3, "all methods": {"on_each_member's_sign": {"agree": 2, "disagree": 0}, "on_each_pair's_order": {"agree": 1, "disagree": 0}}, "r²SCAN against r²SCAN+rVV10": {"on_each_member's_sign": {"agree": 2, "disagree": 0}, "on_each_pair's_order": {"agree": 1, "disagree": 0}, "mean_difference": -0.6, "mean_absolute_difference_as_percent_of_the_mean_size": 0.8, "mean_absolute_difference_in_changes_between_members_as_percent_of_their_mean_size": 0.0}, "PBEsol against r²SCAN+rVV10": {"on_each_member's_sign": {"agree": 2, "disagree": 0}, "on_each_pair's_order": {"agree": 1, "disagree": 0}, "mean_difference": 0.3, "mean_absolute_difference_as_percent_of_the_mean_size": 0.4, "mean_absolute_difference_in_changes_between_members_as_percent_of_their_mean_size": 0.0}, "LDA against r²SCAN+rVV10": {"on_each_member's_sign": {"agree": 2, "disagree": 0}, "on_each_pair's_order": {"agree": 1, "disagree": 0}, "mean_difference": 2.4, "mean_absolute_difference_as_percent_of_the_mean_size": 3.3, "mean_absolute_difference_in_changes_between_members_as_percent_of_their_mean_size": 5.0}}}]}